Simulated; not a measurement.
{"formula": "Na2ScInSe4", "space_group": "P2/m", "property": "band gap", "method": {"name": "HSE06, without phonons or spin–orbit coupling, but for the values that name the coupling", "program": "dft", "known_error": "In our tests on 150 semiconductors to which it gave 1 to 4 eV, HSE06 missed the measured gap by 0.3 eV on average, and was up to about 1 eV too narrow in ionic ones."}, "notes": ["The change that spin–orbit coupling makes to the gap is from HSE06 made self-consistent with it.", "In our tests on 16 gaps under 4 eV, HSE06 with the coupling was 0.2 eV narrower than measured on average, and it can be 1 eV narrower in an ionic crystal.", "Coordinates of k are in the reciprocal axes of the conventional cell."], "structure": {"cell": {"a": 6.898, "b": 3.955, "c": 7.301, "beta": 108.6}, "sites": [["Na", "1a", 0, 0, 0], ["Na", "1e", 0.5, 0.5, 0], ["Sc", "1f", 0, 0.5, 0.5], ["In", "1g", 0.5, 0, 0.5], ["Se", "2m", 0.234, 0, 0.7219], ["Se", "2n", 0.2583, 0.5, 0.2795]], "relaxed_in": "r²SCAN", "starting_structure": "a calculated one from the Alexandria database"}, "values": {"band_gap_eV": 1.48, "gap_type": "indirect", "valence_top_at": "zone-boundary point k = (0.5, 0, 0)", "conduction_bottom_at": "zone-boundary point k = (0.5, 0.5, −0.5)", "least_direct_gap_eV": 1.76, "least_direct_gap_at": "Γ", "band_gap_with_spin_orbit_eV": 1.37, "valence_top_with_spin_orbit_at": "Γ", "least_direct_gap_with_spin_orbit_eV": 1.62}, "ground_state": {"method": "r²SCAN", "program": "dft", "energy_above_hull_meV_per_atom": 17, "band_gap_eV": 1.09, "magnetic_order": "none"}, "run_times": {"this_property": ["HSE06 single point with band energies, 4 runs (8 atoms): from 9 s (54 k-points, bands at 6 k-points) to 20 s (54 k-points, bands at 1 k-point) on 16 vCPUs (AMD EPYC), summing to 53 s.", "r²SCAN+SOC single point with band energies (8 atoms, 32 k-points, with a search for the band edges over many further k-points): 4 s on 16 vCPUs (AMD EPYC).", "HSE06+SOC single point with band energies (8 atoms, 54 k-points, bands at 1 k-point): 64 s on 16 vCPUs (AMD EPYC).", "Together these used 32 vCPU-minutes."]}}